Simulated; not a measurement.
{"material": "amorphous SiO₂/largely crystalline HfO₂ with an oxide layer of 75% Y and 25% Ta", "family": "dipole layers between amorphous silica and largely crystalline hafnia", "design": {"dopant": "Y", "codopant": "Ta", "share": 25}, "added_cations_1e14_per_cm2": {"Ta": 1.81, "Y": 5.44}, "method": "Learned potentials made this structure. NEP89 quenched the two films, and PET-MAD relaxed them, and then, with every mass set to 25 u, melted the middle of the stack at 5000 K, held it at 3200 K for 4.5 ps, cooled it to 1400 K in 9 ps and then to 100 K, and relaxed it. r²SCAN at 500 eV (PAW, Γ point, dipole correction) then relaxed it for up to 12 steps, towards 0.12 eV/Å. Atoms tagged 0 stayed where the potentials put them, and those tagged 2 moved as one body. The undoped stacks' and crystalline oxides' values were calculated beforehand in the DFT code, with the same PAW files. A threshold shift is the vacuum step of a blank, which is the same stack with a layer of HfO₂, less this stack's.", "check_against_measurements": "This method missed its check: for six elements, differences between mean shifts were 0.32 V off, where 0.25 was allowed and predicting no change gives 0.44. That supports a large change's direction, and not its size. The other quantities are unchecked. Measured with Y alone, in other stacks: −0.14 V for 0.1 nm of its oxide, and −0.22 V for 0.7 nm (Zheng et al., IEEE Transactions on Electron Devices, 2022).", "limits": "There is no silicon channel, gate metal or fixed charge, and the layer was put at the interface by hand. The potentials have no explicit long-range electrostatics. PET-MAD's energies favour large dipoles more than r²SCAN's do, so it probably exaggerates differences between layers. The slab's free faces can set its gap. The melt's height is fixed by an assumed volume for each oxide, which the added thickness mostly repeats.", "note": "This is one small glass. Its step scatters from glass to glass by 0.6 to 1.2 V, depending on the layer, so only the mean of many is a prediction. A state's shares are as the DFT code divides it among the atoms, and another division would give other shares.", "zero_of_the_shifts": "The blank only adds HfO₂ to HfO₂, which should shift nothing, yet its vacuum step lies 0.26 ± 0.05 V from that of the stack with no layer, for an unknown cause. So the zero of these shifts is unsure by about that much, and those from the blank were mostly more negative than the measured ones. This layer's mean shift is negative from the blank and positive from the stack with no layer, so the calculation doesn't show which way it moves a threshold.", "threshold_shift_of_all_cells_V": {"mean": -0.205, "standard_error": 0.072, "cells": 128, "mean_from_the_stack_with_no_layer": 0.06}, "r2SCAN": {"vacuum_step_hafnia_less_silica_eV": -1.447, "slab_gap_eV": 4.012, "highest_filled_state_shares": {"Si": 0.0, "O": 0.96, "Hf": 0.04, "Ta": 0.0, "Y": 0.0}, "lowest_empty_state_shares": {"Si": 0.0, "O": 0.38, "Hf": 0.09, "Ta": 0.49, "Y": 0.03}, "threshold_shift_V": -0.645, "largest_force_left_eV_per_angstrom": 0.116, "dopants": {"Ta": {"effective_coordination_number": 5.33, "oxygen_bond_angstrom": 1.96, "share_of_its_oxygens_on_Si": 0.27, "share_of_its_oxygens_on_Hf": 0.36}, "Y": {"effective_coordination_number": 5.42, "oxygen_bond_angstrom": 2.261, "share_of_its_oxygens_on_Si": 0.28, "share_of_its_oxygens_on_Hf": 0.56}}, "Si_O_Si_bridges": 44, "oxygens_on_one_Si": 8, "O_O_bonds": 0}, "structure_from_the_learned_potentials": {"cell_angstrom": [10.5, 10.5, 29.0], "elements": "Si O Si Si Si O O O O Si O O Si O O O O O Si O O Si O O Si Si O Si O Si O O O O Si O O Si O Si O O O Si Si O Si Si Si O Si O O O Si O O O O O O O O Si O O O O O Si O O O Hf Hf Hf Hf Hf Hf O Hf O Hf O O O O O Hf Hf O O O O Hf O O O Hf O O O O O Hf O O O O Hf Hf Hf Hf O O O O O O O O Hf O Hf O O O Hf O O O O Hf O O O O Hf O Hf O O Hf O O Ta O O Ta O O O O O O O O Y O Y Y O Y O Y Y", "tags": "1111011000111011111000110010011000100100011110010011110001100100001101111212212111112121222112222111121212112122121122111121122111221122222212221111111111111111111111", "positions_angstrom": [[9.348, 8.494, 11.858], [8.885, 10.036, 11.819], [5.482, 8.778, 10.913], [2.153, 7.032, 9.417], [8.864, 7.868, 6.346], [9.795, 1.969, 12.469], [1.213, 5.732, 9.75], [5.533, 2.681, 6.684], [7.373, 4.471, 6.044], [2.384, 2.802, 8.9], [2.969, 8.787, 13.151], [9.438, 4.314, 10.311], [5.008, 5.768, 11.617], [10.433, 10.126, 8.575], [4.312, 9.584, 10.09], [8.914, 1.269, 9.847], [9.281, 7.95, 10.3], [3.129, 1.568, 9.661], [7.979, 7.549, 9.411], [9.747, 3.645, 5.395], [7.304, 3.575, 8.488], [9.928, 2.061, 5.775], [5.959, 9.824, 12.075], [0.381, 8.644, 12.407], [4.35, 5.27, 8.804], [6.373, 3.944, 7.194], [2.259, 7.814, 10.819], [0.784, 9.171, 7.563], [3.167, 4.187, 8.685], [2.213, 5.033, 12.902], [1.074, 4.321, 11.997], [6.188, 0.344, 5.665], [8.029, 0.079, 7.51], [1.421, 7.861, 8.248], [0.56, 4.417, 10.465], [2.064, 2.247, 7.436], [4.922, 0.519, 8.018], [5.929, 0.967, 11.972], [10.311, 8.581, 6.426], [8.949, 4.845, 6.177], [3.718, 6.763, 8.883], [3.566, 5.117, 12.002], [8.474, 7.536, 12.78], [8.469, 4.622, 9.037], [4.432, 0.617, 9.536], [1.906, 10.106, 6.879], [2.13, 1.106, 6.303], [8.836, 1.095, 11.472], [5.07, 1.144, 6.518], [5.334, 5.141, 7.535], [3.448, 8.654, 14.7], [4.611, 9.738, 15.166], [5.543, 1.346, 10.442], [7.702, 5.962, 9.518], [7.746, 10.481, 5.905], [3.649, 1.097, 5.719], [9.071, 6.394, 5.672], [5.235, 5.096, 10.158], [5.987, 5.264, 12.794], [9.815, 1.931, 7.404], [0.899, 1.515, 5.304], [5.013, 1.628, 13.084], [9.45, 4.824, 7.734], [9.256, 0.728, 8.343], [8.181, 7.773, 7.832], [7.981, 8.925, 5.465], [2.733, 4.306, 14.251], [7.415, 1.627, 12.083], [8.751, 1.072, 5.188], [1.826, 7.95, 12.364], [6.707, 8.41, 9.916], [1.05, 3.084, 9.713], [1.712, 9.03, 19.641], [6.875, 9.12, 23.383], [5.153, 7.678, 18.558], [8.625, 6.536, 22.284], [5.122, 1.285, 22.282], [3.33, 4.959, 19.645], [5.123, 6.534, 22.285], [5.098, 4.141, 16.131], [6.93, 5.065, 19.654], [8.602, 9.059, 19.422], [8.614, 2.396, 18.574], [1.374, 6.298, 16.492], [1.622, 10.415, 23.753], [6.986, 1.169, 17.965], [10.378, 5.128, 21.805], [1.544, 6.306, 20.007], [10.374, 9.123, 23.384], [1.623, 6.535, 22.289], [10.37, 10.377, 21.8], [4.9, 1.451, 16.184], [1.636, 3.777, 19.937], [3.372, 10.372, 21.798], [10.374, 3.871, 23.386], [6.875, 2.398, 21.994], [1.621, 2.721, 23.809], [5.112, 6.303, 20.156], [8.498, 7.843, 17.578], [10.34, 3.642, 18.108], [8.592, 6.201, 20.247], [8.625, 7.972, 23.811], [0.065, 8.906, 17.722], [5.123, 10.413, 23.754], [6.839, 10.282, 19.604], [10.375, 7.653, 21.994], [10.243, 1.04, 18.138], [6.833, 6.57, 18.247], [8.622, 10.414, 23.758], [3.467, 10.314, 19.734], [8.625, 1.285, 22.284], [3.374, 9.121, 23.382], [10.392, 10.054, 19.582], [1.623, 7.975, 23.812], [5.201, 0.982, 20.181], [8.528, 6.438, 16.011], [6.876, 10.371, 21.798], [3.373, 7.647, 21.996], [5.133, 9.0, 20.006], [3.707, 9.325, 17.839], [1.609, 1.054, 20.054], [5.246, 2.91, 17.672], [10.373, 2.405, 21.991], [1.61, 2.38, 18.44], [3.048, 3.82, 17.827], [6.875, 7.648, 21.995], [8.621, 5.163, 23.756], [1.386, 7.419, 18.226], [8.56, 1.036, 20.124], [10.075, 6.402, 18.25], [5.124, 2.721, 23.808], [3.37, 5.12, 21.802], [10.269, 4.999, 19.759], [5.075, 3.884, 19.487], [6.871, 5.122, 21.8], [3.373, 2.398, 21.995], [5.122, 5.162, 23.758], [3.372, 3.87, 23.386], [8.625, 2.722, 23.811], [1.621, 1.287, 22.28], [8.612, 3.728, 20.036], [5.124, 7.972, 23.809], [6.874, 3.869, 23.384], [1.623, 5.164, 23.765], [2.216, 9.414, 15.556], [3.412, 0.248, 16.535], [10.022, 2.626, 15.669], [1.688, 6.54, 13.166], [8.945, 2.679, 14.11], [4.992, 7.386, 11.573], [8.37, 0.956, 14.867], [1.816, 1.283, 16.491], [3.972, 7.22, 15.148], [7.149, 3.732, 17.981], [7.265, 3.504, 14.348], [9.58, 4.585, 14.079], [8.558, 9.249, 16.177], [10.163, 4.99, 16.216], [3.516, 1.326, 18.309], [3.299, 5.44, 16.113], [6.736, 10.448, 15.941], [6.53, 9.047, 17.789], [5.098, 3.512, 13.992], [3.439, 6.547, 18.188], [7.87, 5.891, 13.966], [10.293, 0.157, 16.029]]}, "structure_after_r2SCAN": {"cell_angstrom": [10.5, 10.5, 29.0], "elements": "Si O Si Si Si O O O O Si O O Si O O O O O Si O O Si O O Si Si O Si O Si O O O O Si O O Si O Si O O O Si Si O Si Si Si O Si O O O Si O O O O O O O O Si O O O O O Si O O O Hf Hf Hf Hf Hf Hf O Hf O Hf O O O O O Hf Hf O O O O Hf O O O Hf O O O O O Hf O O O O Hf Hf Hf Hf O O O O O O O O Hf O Hf O O O Hf O O O O Hf O O O O Hf O Hf O O Hf O O Ta O O Ta O O O O O O O O Y O Y Y O Y O Y Y", "tags": "1111011000111011111000110010011000100100011110010011110001100100001101111212212111112121222112222111121212112122121122111121122111221122222212221111111111111111111111", "positions_angstrom": [[9.239, 8.537, 11.847], [8.877, 10.108, 11.822], [5.47, 8.794, 10.889], [2.138, 7.017, 9.408], [8.864, 7.868, 6.346], [9.776, 2.072, 12.413], [1.17, 5.726, 9.699], [5.533, 2.681, 6.684], [7.373, 4.471, 6.044], [2.384, 2.802, 8.9], [2.86, 8.887, 13.067], [9.407, 4.288, 10.286], [4.861, 5.793, 11.565], [10.433, 10.126, 8.575], [4.29, 9.605, 10.096], [8.896, 1.294, 9.824], [9.226, 7.992, 10.296], [3.119, 1.569, 9.662], [7.946, 7.557, 9.398], [9.747, 3.645, 5.395], [7.304, 3.575, 8.488], [9.928, 2.061, 5.775], [5.998, 9.841, 12.027], [0.261, 8.599, 12.429], [4.35, 5.27, 8.804], [6.373, 3.944, 7.194], [2.172, 7.83, 10.798], [0.784, 9.171, 7.563], [3.167, 4.187, 8.685], [2.145, 5.1, 12.773], [0.936, 4.381, 11.99], [6.188, 0.344, 5.665], [8.029, 0.079, 7.51], [1.421, 7.861, 8.248], [0.52, 4.42, 10.427], [2.064, 2.247, 7.436], [4.922, 0.519, 8.018], [5.942, 0.986, 11.952], [10.311, 8.581, 6.426], [8.949, 4.845, 6.177], [3.718, 6.763, 8.883], [3.325, 5.292, 11.686], [8.258, 7.64, 12.722], [8.454, 4.629, 9.023], [4.424, 0.628, 9.532], [1.906, 10.106, 6.879], [2.13, 1.106, 6.303], [8.835, 1.157, 11.446], [5.07, 1.144, 6.518], [5.334, 5.141, 7.535], [3.302, 8.856, 14.627], [4.412, 9.995, 15.043], [5.529, 1.371, 10.434], [7.696, 5.968, 9.517], [7.746, 10.481, 5.905], [3.649, 1.097, 5.719], [9.071, 6.394, 5.672], [5.25, 5.098, 10.151], [5.66, 5.248, 12.845], [9.815, 1.931, 7.404], [0.899, 1.515, 5.304], [5.055, 1.574, 13.118], [9.45, 4.824, 7.734], [9.256, 0.728, 8.343], [8.181, 7.773, 7.832], [7.981, 8.925, 5.465], [2.756, 4.365, 14.073], [7.411, 1.7, 12.051], [8.751, 1.072, 5.188], [1.735, 7.984, 12.334], [6.657, 8.41, 9.858], [1.056, 3.079, 9.728], [1.451, 9.253, 19.446], [6.58, 9.344, 23.192], [4.865, 7.909, 18.367], [8.33, 6.76, 22.093], [4.828, 1.508, 22.091], [3.026, 5.194, 19.462], [4.828, 6.758, 22.094], [4.884, 4.403, 16.111], [6.638, 5.297, 19.485], [8.335, 9.288, 19.24], [8.332, 2.623, 18.423], [1.13, 6.507, 16.295], [1.327, 10.639, 23.562], [6.708, 1.391, 17.777], [10.083, 5.352, 21.614], [1.255, 6.534, 19.824], [10.079, 9.347, 23.193], [1.328, 6.758, 22.098], [10.075, 10.601, 21.609], [4.621, 1.768, 15.976], [1.335, 3.997, 19.754], [3.077, 10.596, 21.607], [10.079, 4.095, 23.195], [6.58, 2.622, 21.803], [1.326, 2.945, 23.618], [4.816, 6.537, 19.966], [8.206, 8.035, 17.424], [10.038, 3.869, 17.93], [8.302, 6.442, 20.043], [8.33, 8.196, 23.62], [-0.187, 9.136, 17.542], [4.828, 10.637, 23.564], [6.557, 10.494, 19.413], [10.08, 7.877, 21.803], [9.958, 1.264, 17.951], [6.54, 6.795, 18.072], [8.327, 10.638, 23.568], [3.188, 10.536, 19.552], [8.33, 1.509, 22.093], [3.079, 9.345, 23.191], [10.124, 10.28, 19.396], [1.328, 8.198, 23.622], [4.925, 1.22, 19.969], [8.239, 6.614, 15.883], [6.581, 10.595, 21.607], [3.078, 7.871, 21.806], [4.855, 9.219, 19.831], [3.476, 9.582, 17.674], [1.316, 1.277, 19.86], [4.964, 3.114, 17.595], [10.078, 2.629, 21.8], [1.311, 2.614, 18.254], [2.755, 4.045, 17.658], [6.58, 7.871, 21.804], [8.326, 5.387, 23.565], [1.116, 7.636, 18.031], [8.272, 1.256, 19.943], [9.814, 6.627, 18.057], [4.829, 2.945, 23.617], [3.075, 5.344, 21.611], [9.978, 5.227, 19.573], [4.766, 4.117, 19.362], [6.576, 5.345, 21.609], [3.078, 2.622, 21.804], [4.827, 5.386, 23.567], [3.077, 4.093, 23.195], [8.33, 2.946, 23.62], [1.326, 1.51, 22.089], [8.342, 3.957, 19.882], [4.829, 8.196, 23.618], [6.579, 4.093, 23.193], [1.328, 5.388, 23.574], [2.031, 9.589, 15.43], [3.176, 0.498, 16.368], [9.931, 2.883, 15.476], [1.665, 6.592, 13.187], [8.822, 2.871, 13.973], [4.972, 7.413, 11.562], [8.258, 1.153, 14.793], [1.559, 1.472, 16.313], [3.88, 7.473, 15.165], [6.853, 3.944, 17.881], [7.111, 3.602, 14.345], [9.312, 4.803, 13.895], [8.291, 9.418, 16.013], [9.912, 5.221, 16.041], [3.233, 1.557, 18.13], [3.073, 5.648, 15.926], [6.538, 10.682, 15.766], [6.262, 9.278, 17.619], [4.949, 3.437, 14.111], [3.148, 6.78, 18.009], [7.541, 6.026, 13.891], [10.08, 0.311, 15.871]]}, "run_times": ["melt and quench of 2 cells with the learned potential PET-MAD, 64 runs (166 atoms): 3,038 to 5,411 s each on 4 vCPUs (AMD EPYC).", "r²SCAN relaxation, 128 runs (166 atoms): 117 to 782 s each on 16 vCPUs (AMD EPYC, Intel Xeon).", "HSE06 single point, 4 runs (166 atoms): 373 to 841 s each on 16 vCPUs (AMD EPYC, Intel Xeon)."]}